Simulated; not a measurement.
{"formula": "NaCrSi2O6", "space_group": "C2/c", "property": "magnetic ordering temperature, exchange couplings and magnons", "method": {"name": "r²SCAN+U (U = 1 eV on Cr) fit to collinear orders' energies, with a classical Monte Carlo", "program": "The DFT code and UppASD 6.0.2", "known_error": "On oxides and fluorides with a U it was mostly too low, and came within a quarter of the measured ordering temperature for 7 of 9 in our first test but only 1 of 11 in a second, where it gave 0.1 to 2 times the measured one, and it was far too high for a ferromagnetic iodide."}, "notes": ["These values belong to the calculated collinear order, which may well not be the real one, and another order would have others.", "The couplings are from the energies of collinear orders, with the relaxed crystal held. 15 runs were made, in cells of up to 40 atoms. The k-meshes have 24 to 45 points.", "The Curie–Weiss temperature is much rougher than an ordering temperature, and can have the wrong sign where couplings compete.", "A coupling's neighbours are the number of such pairs that an atom of its first site has, on average.", "With the same couplings, quantum spins S would have mean-field and Curie–Weiss temperatures (S + 1)/S times as large as these classical ones.", "With a U the couplings and magnons may still be too strong. Classical spins order too low, which can hide that in the temperature.", "The remaining notes are on the crystal's structure and ground state.", "In our tests on oxides, the gap in r²SCAN with a U missed measured ones by 0.5 eV on average, and was about as often too wide as too narrow.", "r²SCAN+U can choose the wrong magnetic order, or give one to a crystal that really has none."], "caution": "The crystal's structure or ground state is in some doubt; see the notes after the results.", "values": {"curie_temperature_K": 6.7, "mean_field_temperature_K": 13, "curie_weiss_temperature_K": 13, "model_keeps_the_order": true, "magnon_bandwidth_meV": 4.3, "spin_wave_stiffness_meV_Å2": 4.8, "exchange_stiffness_pJ_per_m": 0.06, "mean_spins_with_what_they_induce_μB": {"Cr": 3.0}, "chief_couplings": [{"pair": "Cr–Cr", "distance_Å": 3.09, "neighbours": 2, "J_meV": 1.35}, {"pair": "Cr–Cr", "distance_Å": 5.46, "neighbours": 2, "J_meV": 0.02}, {"pair": "Cr–Cr", "distance_Å": 6.48, "neighbours": 4, "J_meV": 0.14}, {"pair": "Cr–Cr", "distance_Å": 6.72, "neighbours": 2, "J_meV": 0.02}]}, "measured": ["The measured magnetic order is antiferromagnetic, at 1.5 K, by neutron diffraction, on a powder (Tian et al., Physical Review B, 2019).", "The measured Néel temperature is 3.4 K, by neutron diffraction, on a powder (Tian et al., Physical Review B, 2019).", "The measured Weiss temperature is −0.25 K, from the magnetic susceptibility, on a polycrystal (Tian et al., Physical Review B, 2019).", "A real order can be non-collinear, or repeat over a longer distance than any of the few arrangements that are calculated.", "A measured Weiss temperature is the intercept of a fit, and depends on the range that is fitted and on the crystal field as well as on the exchange.", "Measured: Curie-Weiss temperature -0.25 K (from the magnetic susceptibility, on a polycrystal)."], "structure": {"cell": {"a": 9.593, "b": 8.714, "c": 5.28, "beta": 107.68}, "sites": [["Na", "4e", 0, 0.2006, 0.25], ["Cr", "4e", 0, 0.5924, 0.25], ["Si", "8f", 0.2072, 0.0916, 0.7648], ["O", "8f", 0.114, 0.4201, 0.1375], ["O", "8f", 0.1393, 0.2589, 0.6944], ["O", "8f", 0.1467, 0.0097, 0.9899]], "relaxed_in": "r²SCAN+U (U = 1 eV on Cr)", "starting_structure": "a measured one from the Crystallography Open Database"}, "ground_state": {"method": "r²SCAN+U", "program": "dft", "energy_above_hull_meV_per_atom": 0, "magnetic_order": "ferromagnetic", "kind_of_order_is_decided_in_this_method": false}, "notes_on_the_results": {"notes": ["They are fitted to E = −Σ J e·e over pairs of unit vectors, so a positive J favours parallel spins. There are 6 couplings, out to 7.4 Å, which take in those of longer bonds. Of the couplings, 2 are too small to tell from none, and taken as none. The fit misses the energies by 0.02 meV per spin, where those energies span 3.2 meV per spin.", "All of one atom's couplings add up to: Cr +3.32 meV.", "In the model this order is stable against every small turn, so no spiral, canting or other order lies lower.", "The magnons are from linear spin-wave theory without anisotropy. Their stiffness is the geometric mean of three principal values that run from 3.8 to 7.5 meV Å².", "The remaining notes are on the crystal's structure and ground state.", "The magnetic order is undecided, since the lowest states are too close to rank with confidence.", "The gap depends on the order: in r²SCAN+U and on the same k-points, another state, with opposed spins and no net moment, has a gap that is 0.12 eV wider."]}, "run_times": {"this_property": ["r²SCAN+U single point, 2 runs (20 atoms, 45 k-points, spin-polarised): 17 to 26 s each on 4 vCPUs (AMD EPYC).", "r²SCAN+U single point, 13 runs (40 atoms, spin-polarised): from 9 s to 16 s (both of those: 24 k-points) on 16 vCPUs (AMD EPYC), summing to 2.6 min.", "UppASD, classical Heisenberg Monte Carlo temperature scan with the model's ground state and spin waves (2 spins and 10 couplings per cell, supercells of some thousands of spins): 33 s on 16 vCPUs (AMD EPYC).", "Together these used 54 vCPU-minutes."]}}